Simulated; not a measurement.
{"title": "On fluorinated bixbyite In₂O₃(111), with 3.4 F per nm², one In atom takes 2 OCH₃ in exchange for the surface's halide", "sort": "ligand exchange", "process": "A model of a step in thermal atomic layer etching. Materials and reagents are varied systematically, so this pair needn't be a known or workable etch.", "surface": "fluorinated bixbyite In₂O₃(111), with 3.4 F per nm². The reacting atom is one of the top In atoms, chosen for its bonds to F. It starts with 3 O and 3 F as neighbours, of which no F is terminal.", "notation": "Each energy is that of its equation's right side less the left, so it's negative where energy is released. What isn't in square brackets is a gas.", "series": [{"series": "On fluorides and fluorinated surfaces, a metal atom takes 2 OCH₃ in exchange for the surface's halide", "what_changes": "the surface", "here": "fluorinated bixbyite In₂O₃(111), with 3.4 F per nm²"}, {"series": "On fluorinated bixbyite In₂O₃(111), with 3.4 F per nm², one In atom takes 2 of an anionic ligand in exchange for the surface's halide", "what_changes": "the ligand", "here": "OCH₃"}, {"series": "On fluorinated bixbyite In₂O₃(111), with 3.4 F per nm², one In atom takes one OCH₃ after another", "what_changes": "their number", "here": 2}], "method": {"slab": "The slab was cut from the bulk crystal, with 3 trilayers, of which the lowest is held. Some of the top layer's O were each exchanged for two F, at places that were sought with the learned potential PET-MAD and ranked in r²SCAN+rVV10. Its back has the same ending, which is held too. For this record DFT relaxed all but the 43 held atoms of the slab's 126 (In₄₈O₆₆F₁₂), in a periodic cell of 14.32 by 14.32 Å at 120° (1.78 nm²) that is 27.5 Å high.", "dft": "Plane-wave PAW DFT in our DFT code, with a cutoff of 570 eV (around which the plane waves fade out), a 2×2 mesh of k-points shifted from Γ by 0.5 and 0.5 of a step, Gaussian smearing of 0.02 eV and a dipole correction. Each gas is one molecule in a box, at the same cutoff. Structures were converged on r²SCAN+rVV10's own forces, to 0.03 eV/Å unless a doubt says otherwise, by our optimiser, in which a learned potential only chooses the next point. Each energy is then a single point with a search for lower electronic states, magnetic ones included. The values in HSE06-D3(BJ), rev-vdW-DF2, RPBE and ωB97M-V are such single points on r²SCAN+rVV10's structures, and not those methods' own minima or saddles. RPBE has no dispersion term, so can put a state that dispersion binds, as it does a large adsorbed molecule, far too high. VASP 6.6.1 repeated r²SCAN+rVV10's single points, with its own PAW datasets and a cutoff of 600 eV.", "search": "Each changed surface was searched with the potential PET-MAD-S 1.6, learned from r²SCAN without spin, with D3(BJ) added, in 144 to 576 relaxations from random starts, short hot dynamics, ligands placed anew and hops of anions. Only forms in which every ligand is whole and bonded to the reacting atom, and no other metal atom has moved by over 1.6 Å, were counted. Those counts include a deeper search, from new starts and with more moves of anions, for the surface with 2 OCH₃ on its In atom and 2 F fewer and the surface without its In atom and 3 F. The vacancy was also searched without the limit on moves, which gained 0.1 eV at most. Molecules' shapes and spins were searched with the learned potential OrbMol-v2. DFT relaxed the lowest one or few of each, and its own lowest is given. A lower form may exist."}, "known_errors": ["This sort missed our check against the temperatures at which chlorosilanes and TiCl₄ begin to etch fluoride powders, which tests only an order. Over 17 cases, the energy of an atom's whole removal from one flat face in r²SCAN+rVV10 put 28 of 38 like pairs (74%) in the measured order, where the mark was 75% and chance gives 50%. Those cases rest on seven slabs, and no other ligand or sort of surface was tested.", "A search with twice the effort and another seed led DFT to a form of one of the changed surfaces over 0.1 eV lower in 11 of 46 repeated cases (by up to 1.33 eV). Those repeats were made without any deeper search. On halides, slabs with 1.5 to 2.1 times the atoms changed 12 cases' energies by 0.076 eV on average (2.1% of their mean size), and by at most 0.22. VASP, on the same structures and where it found the same total moments, changed 26 cases' energies by 0.035 eV on average (1.3% of their mean size), and by at most 0.18. A finer k-mesh changed 24 cases' energies by 0.007 eV on average (0.2% of their mean size), and by at most 0.08.", "With two or more ligands on the atom, one search alone can miss a far lower form. ", "Molecules and crystals passed our check of the changes between like cases, against measured or tabulated enthalpies, which include the vibrations that these energies lack. r²SCAN+rVV10's mean errors, with their shares of the enthalpies' mean size, were 0.17 eV (5%) for 19 sublimations of halides, 0.10 eV (9%) for 13 gaseous dimers and adducts, 0.31 eV (33%) for 9 gas reactions that each exchange two to four F for Cl (half of it from InF₃ alone) and 0.33 eV (35%) for 4 reactions that form gaseous acetylacetonates. In the first two groups its values mostly lie above the enthalpies. On r²SCAN+rVV10's structures the four shares were 4, 8, 50 and 52% in HSE06-D3(BJ); 11, 10, 39 and 46% in rev-vdW-DF2; 43, 42, 41 and 53% in RPBE; 4, 5, 35 and 24% in ωB97M-V.", "Energies are electronic ones, extrapolated to no smearing, with no zero-point, thermal or entropy terms and no spin–orbit coupling. They hold for this slab and coverage, and the slab's size wasn't varied for this case.", "These are differences between minima. No barrier was calculated, nor any decomposition of the ligands, and each gas is the one written molecule, though some would condense or form larger ones."], "values": [{"quantity": "energy to take up the last ligand from its acid", "definition": "[the surface with 1 OCH₃ on its In atom and 1 F fewer] + CH₃OH → [the surface with 2 OCH₃ on its In atom and 2 F fewer] + HF", "eV": {"r²SCAN+rVV10": 0.14, "HSE06-D3(BJ)": 0.08, "rev-vdW-DF2": 0.08, "RPBE": 0.4, "ωB97M-V": 0.11, "r²SCAN+rVV10 in VASP": 0.13}, "agreement": "The 4 methods with dispersion agree on the sign, and span 0.06 eV, or 43% of r²SCAN+rVV10's value. RPBE, without dispersion, has the same sign as r²SCAN+rVV10."}, {"quantity": "energy for the atom to leave with its ligands", "definition": "[the surface with 2 OCH₃ on its In atom and 2 F fewer] → [the surface without its In atom and 3 F] + InF(OCH₃)₂", "eV": {"r²SCAN+rVV10": 7.07, "HSE06-D3(BJ)": 6.7, "rev-vdW-DF2": 6.01, "RPBE": 3.92, "ωB97M-V": 7.19, "r²SCAN+rVV10 in VASP": null}, "agreement": "The 4 methods with dispersion agree on the sign, and span 1.18 eV, or 17% of r²SCAN+rVV10's value. RPBE, without dispersion, has the same sign as r²SCAN+rVV10."}, {"quantity": "energy for the atom to leave as its plain halide", "definition": "[the starting surface] → [the surface without its In atom and 3 F] + InF₃", "eV": {"r²SCAN+rVV10": 6.65, "HSE06-D3(BJ)": 6.17, "rev-vdW-DF2": 5.54, "RPBE": 3.88, "ωB97M-V": 6.68, "r²SCAN+rVV10 in VASP": null}, "agreement": "The 4 methods with dispersion agree on the sign, and span 1.14 eV, or 17% of r²SCAN+rVV10's value. RPBE, without dispersion, has the same sign as r²SCAN+rVV10."}, {"quantity": "energy of the whole removal from this site", "definition": "[the starting surface] + 2 CH₃OH → [the surface without its In atom and 3 F] + InF(OCH₃)₂ + 2 HF", "eV": {"r²SCAN+rVV10": 7.27, "HSE06-D3(BJ)": 6.76, "rev-vdW-DF2": 6.07, "RPBE": 4.57, "ωB97M-V": 7.32, "r²SCAN+rVV10 in VASP": null}, "agreement": "The 4 methods with dispersion agree on the sign, and span 1.25 eV, or 17% of r²SCAN+rVV10's value. RPBE, without dispersion, has the same sign as r²SCAN+rVV10."}, {"quantity": "dimerisation energy of the product", "definition": "2 InF(OCH₃)₂ → (InF(OCH₃)₂)₂", "eV": {"r²SCAN+rVV10": -2.43, "HSE06-D3(BJ)": -2.29, "rev-vdW-DF2": -2.03, "RPBE": -1.54, "ωB97M-V": -2.45, "r²SCAN+rVV10 in VASP": -2.41}, "agreement": "The 4 methods with dispersion agree on the sign, and span 0.42 eV, or 17% of r²SCAN+rVV10's value. RPBE, without dispersion, has the same sign as r²SCAN+rVV10."}, {"quantity": "energy to take up the last ligand from another reagent", "definition": "[the surface with 1 OCH₃ on its In atom and 1 F fewer] + Si(CH₃)₃(OCH₃) → [the surface with 2 OCH₃ on its In atom and 2 F fewer] + SiF(CH₃)₃", "eV": {"r²SCAN+rVV10": -0.4, "HSE06-D3(BJ)": -0.43, "rev-vdW-DF2": -0.42, "RPBE": -0.22, "ωB97M-V": -0.41, "r²SCAN+rVV10 in VASP": -0.4}, "agreement": "The 4 methods with dispersion agree on the sign, and span 0.03 eV, or 7% of r²SCAN+rVV10's value. RPBE, without dispersion, has the same sign as r²SCAN+rVV10."}, {"quantity": "energy of the whole removal from this site by that reagent", "definition": "[the starting surface] + 2 Si(CH₃)₃(OCH₃) → [the surface without its In atom and 3 F] + InF(OCH₃)₂ + 2 SiF(CH₃)₃", "eV": {"r²SCAN+rVV10": 6.17, "HSE06-D3(BJ)": 5.75, "rev-vdW-DF2": 5.06, "RPBE": 3.34, "ωB97M-V": 6.29, "r²SCAN+rVV10 in VASP": null}, "agreement": "The 4 methods with dispersion agree on the sign, and span 1.23 eV, or 20% of r²SCAN+rVV10's value. RPBE, without dispersion, has the same sign as r²SCAN+rVV10."}], "notes": ["VASP gave no energy for the surface without its In atom and 3 F. Its self-consistent calculation didn't converge in its time."], "states": {"about": "All of these are r²SCAN+rVV10's, unless a key names another method. An atom's number is its place in the cell, and a bonded neighbour is any atom within about 1.3 times the sum of the covalent radii. A slab's gap and edges are those of the whole thin slab at its k-points, surface states and underside included, so they aren't the material's own. Those points omit Γ, so they can overstate even the slab's gap, and serve only to compare states. Where a molecule has no bound empty level, its LUMO is a state of its box. The dipole is the whole cell's, and is positive where its positive end is on top. Numbers differ from state to state. Positions are those of the reacting atom, its ligands and their bonded neighbours, or of the atoms around a vacancy, with the vacuum along +z.", "each": [{"state": "the starting surface", "formula": "In₄₈O₆₆F₁₂", "bonded_neighbours_Å": {"In102": "O85 2.11, O86 2.11, O84 2.11, F122 2.22, F123 2.22, F121 2.22"}, "bonds_that_tie_it_to_the_surface_Å": {"In102": [2.11, 2.11, 2.11, 2.22, 2.22, 2.22]}, "bader_charges_e": {"In102": 2.03}, "gap_eV": {"r²SCAN+rVV10": 1.99, "HSE06-D3(BJ)": 2.96}, "band_edges_from_the_vacuum_eV": {"r²SCAN+rVV10": {"highest_filled": -7.25, "lowest_empty": -5.26}, "HSE06-D3(BJ)": {"highest_filled": -7.94, "lowest_empty": -4.98}}, "dipole_e_Å": 0.04, "positions_Å": "O84 15.99 0.97 12.30; O85 14.33 -1.93 12.30; O86 12.65 0.96 12.30; In102 14.32 0.00 13.16; F121 14.38 1.89 14.32; F122 12.66 -0.89 14.32; F123 15.92 -0.99 14.32"}, {"state": "the surface with 1 OCH₃ on its In atom and 1 F fewer", "formula": "In₄₈CH₃O₆₇F₁₁", "bonded_neighbours_Å": {"In102": "O85 2.11, O86 2.11, O84 2.12, O126 2.24, F121 2.23, F122 2.23"}, "bonds_that_tie_it_to_the_surface_Å": {"In102": [2.11, 2.11, 2.12, 2.23, 2.23]}, "ligands'_bonds_to_metal_atoms_Å": ["OCH₃: O126–In99 2.42, O126–In102 2.24, O126–In110 2.30"], "rise_from_its_starting_place_Å": 0.01, "bader_charges_e": {"In102": 2.0, "O126": -1.2, "sum over the ligands": -0.64}, "gap_eV": {"r²SCAN+rVV10": 2.0, "HSE06-D3(BJ)": 2.96}, "dipole_e_Å": 0.33}, {"state": "the surface with 2 OCH₃ on its In atom and 2 F fewer", "formula": "In₄₈C₂H₆O₆₈F₁₀", "other_starts_relaxed_by_dft_lie_higher_by_eV": [0.0, 0.46, 0.46], "bonded_neighbours_Å": {"In102": "O84 2.12, O85 2.12, O86 2.12, O125 2.27, O130 2.27, F121 2.23"}, "bonds_that_tie_it_to_the_surface_Å": {"In102": [2.12, 2.12, 2.12, 2.23]}, "ligands'_bonds_to_metal_atoms_Å": ["OCH₃: O125–In100 2.41, O125–In102 2.27, O125–In109 2.30", "OCH₃: O130–In99 2.42, O130–In102 2.27, O130–In110 2.29"], "rise_from_its_starting_place_Å": 0.05, "bader_charges_e": {"In102": 1.98, "O125": -1.21, "O130": -1.21, "sum over the ligands": -1.31}, "gap_eV": {"r²SCAN+rVV10": 2.0, "HSE06-D3(BJ)": 2.97}, "band_edges_from_the_vacuum_eV": {"r²SCAN+rVV10": {"highest_filled": -6.71, "lowest_empty": -4.71}, "HSE06-D3(BJ)": {"highest_filled": -7.39, "lowest_empty": -4.42}}, "dipole_e_Å": 0.58, "positions_Å": "O84 15.97 0.98 12.29; O85 14.31 -1.91 12.31; O86 12.65 0.94 12.29; In99 17.80 -0.07 13.10; In100 12.64 3.05 13.10; In102 14.33 0.01 13.21; In109 16.20 2.92 13.45; In110 15.90 -3.10 13.44; F121 12.65 -0.86 14.38; O125 14.35 1.95 14.39; C126 14.07 2.06 15.80; H127 14.92 1.70 16.39; H128 13.89 3.10 16.06; H129 13.19 1.47 16.05; O130 15.98 -1.02 14.39; C131 16.12 -0.91 15.82; H132 16.79 -1.69 16.18; H133 16.55 0.06 16.08; H134 15.15 -1.02 16.30"}, {"state": "CH₃OH", "formula": "CH₄O", "bonded_neighbours_Å": {"H1": "O2 0.96"}, "bader_charges_e": {"H1": 0.56, "O2": -1.11}}, {"state": "HF", "formula": "HF", "bonded_neighbours_Å": {"H1": "F2 0.92"}, "bader_charges_e": {"H1": 0.72, "F2": -0.72}}, {"state": "the surface without its In atom and 3 F", "formula": "In₄₇O₆₆F₉", "other_starts_relaxed_by_dft_lie_higher_by_eV": [0.38, 0.4, 0.47], "bonded_neighbours_Å": {"O86": "In110 2.06, In61 2.08, In100 2.13", "O85": "In109 2.06, In59 2.08, In101 2.13", "O84": "In108 2.06, In60 2.08, In99 2.13", "F120": "In110 2.12, In101 2.21", "F121": "In109 2.12, In99 2.21", "In110": "O86 2.06, O92 2.15, O89 2.15, O117 2.16, F120 2.12", "In109": "O85 2.06, O91 2.15, O88 2.15, O119 2.16, F121 2.12", "In108": "O84 2.06, O90 2.15, O87 2.15, O118 2.16, F122 2.12"}, "gap_eV": {"r²SCAN+rVV10": 1.71, "HSE06-D3(BJ)": 2.71}, "dipole_e_Å": 0.43, "positions_Å": "O84 16.06 0.93 12.23; O85 14.26 -1.97 12.23; O86 12.65 1.04 12.23; In108 16.14 2.71 13.27; In109 15.75 -2.93 13.27; In110 11.07 0.22 13.27; F120 12.13 -1.15 14.48; F121 16.41 -1.32 14.48"}, {"state": "InF(OCH₃)₂", "formula": "InC₂H₆O₂F", "other_starts_relaxed_by_dft_lie_higher_by_eV": [0.08], "bonded_neighbours_Å": {"In1": "O8 1.96, O3 1.96, F2 1.96"}, "bader_charges_e": {"In1": 1.86, "F2": -0.73, "O3": -1.12, "O8": -1.12}, "homo_lumo_gap_eV": {"r²SCAN+rVV10": 3.77, "HSE06-D3(BJ)": 4.92}, "positions_Å": "In1 8.02 9.44 8.51; F2 6.83 10.01 9.96; O3 8.88 7.70 8.81; C4 8.49 6.94 9.95; H5 9.30 6.24 10.17; H6 8.32 7.55 10.84; H7 7.58 6.36 9.75; O8 8.14 10.71 7.02; C9 7.50 11.98 7.15; H10 7.23 12.32 6.15; H11 6.58 11.94 7.75; H12 8.17 12.71 7.60"}, {"state": "InF₃", "formula": "InF₃", "bonded_neighbours_Å": {"In1": "F4 1.92, F3 1.92, F2 1.92"}, "bader_charges_e": {"In1": 2.05, "F4": -0.68}}, {"state": "(InF(OCH₃)₂)₂", "formula": "In₂C₄H₁₂O₄F₂", "other_starts_relaxed_by_dft_lie_higher_by_eV": [0.01], "bonded_neighbours_Å": {"In1": "F2 1.96, O3 1.98, O15 2.11, O8 2.12", "In13": "F14 1.96, O20 1.98, O8 2.11, O15 2.12"}, "bader_charges_e": {"In1": 1.95, "In13": 1.95, "F14": -0.73, "O20": -1.14}}, {"state": "Si(CH₃)₃(OCH₃)", "formula": "SiC₄H₁₂O", "bonded_neighbours_Å": {"Si1": "O14 1.65, C6 1.86, C10 1.87, C2 1.87"}, "bader_charges_e": {"Si1": 3.05, "C10": -0.73, "O14": -1.42}}, {"state": "SiF(CH₃)₃", "formula": "SiC₃H₉F", "bonded_neighbours_Å": {"Si1": "F2 1.61, C11 1.86, C3 1.86, C7 1.86"}, "bader_charges_e": {"Si1": 3.06, "F2": -0.88, "C11": -0.75}}]}, "run_times": ["r²SCAN+rVV10 relaxation in our DFT code, with the learned potential PET-MAD choosing the steps, 14 runs (122 to 134 atoms): 87 to 417 s each on 16 vCPUs (AMD EPYC, Intel Xeon).", "r²SCAN+rVV10 single point in our DFT code, with a search for lower electronic states, 14 runs (122 to 134 atoms): 194 to 925 s each on 16 vCPUs (AMD EPYC, AMD EPYC 9R45, Intel Xeon).", "search for low forms with the learned potential PET-MAD and D3(BJ), 7 runs (122 to 134 atoms): 807 to 3,901 s each on 16 vCPUs (AMD EPYC, Intel Xeon).", "search for low forms with the learned potential PET-MAD and D3(BJ) (126 atoms): 1,986 s on 32 vCPUs (AMD EPYC).", "rev-vdW-DF2 single point in our DFT code, with a search for lower electronic states, 5 runs (122 to 134 atoms): 158 to 268 s each on 16 vCPUs (AMD EPYC, Intel Xeon).", "RPBE single point in our DFT code, with a search for lower electronic states, 5 runs (122 to 134 atoms): 143 to 335 s each on 16 vCPUs (AMD EPYC, Intel Xeon).", "HSE06-D3(BJ) single point in our DFT code, with a search for lower electronic states, 2 runs (122 to 126 atoms): 30 to 31 s each on one H200.", "ωB97M-V single point in our DFT code, with a search for lower electronic states, 2 runs (122 to 126 atoms): 99 to 112 s each on one H200.", "HSE06-D3(BJ) single point in our DFT code, with a search for lower electronic states, 3 runs (122 to 134 atoms): 34 to 40 s each on one H100.", "ωB97M-V single point in our DFT code, with a search for lower electronic states, 3 runs (122 to 134 atoms): 114 to 125 s each on one H100.", "search for a molecule's low forms with the learned potential OrbMol-v2, 7 runs (2 to 23 atoms): 9 to 109 s each on 8 vCPUs (AMD EPYC, Intel Xeon).", "r²SCAN+rVV10 relaxation of a molecule in our DFT code, with the learned potential OrbMol-v2 choosing the steps, 9 runs (2 to 24 atoms): 12 to 96 s each on 16 vCPUs (AMD EPYC, Intel Xeon).", "r²SCAN+rVV10 single point of a molecule in our DFT code, with a search for lower electronic states, 7 runs (2 to 18 atoms): 32 to 88 s each on 8 vCPUs (AMD EPYC, Intel Xeon).", "rev-vdW-DF2 single point of a molecule in our DFT code, with a search for lower electronic states, 6 runs (2 to 18 atoms): 18 to 36 s each on 8 vCPUs (AMD EPYC).", "RPBE single point of a molecule in our DFT code, with a search for lower electronic states, 6 runs (2 to 18 atoms): 9 to 18 s each on 8 vCPUs (AMD EPYC).", "HSE06-D3(BJ) single point of a molecule in our DFT code, with a search for lower electronic states, 4 runs (2 to 14 atoms): 19 to 38 s each on 8 vCPUs (AMD EPYC).", "ωB97M-V single point of a molecule in our DFT code, with a search for lower electronic states, 3 runs (2 to 6 atoms): 58 to 80 s each on 8 vCPUs (AMD EPYC).", "HSE06-D3(BJ) single point of a molecule in our DFT code, with a search for lower electronic states, 2 runs (12 to 24 atoms): 34 to 98 s each on 16 vCPUs (AMD EPYC, Intel Xeon).", "ωB97M-V single point of a molecule in our DFT code, with a search for lower electronic states, 2 runs (12 to 24 atoms): 109 to 273 s each on 16 vCPUs (AMD EPYC, Intel Xeon).", "r²SCAN+rVV10 single point of a molecule in our DFT code, with a search for lower electronic states, 2 runs (24 atoms): 68 to 106 s each on 16 vCPUs (Intel Xeon).", "rev-vdW-DF2 single point of a molecule in our DFT code, with a search for lower electronic states (24 atoms): 54 s on 16 vCPUs (Intel Xeon).", "RPBE single point of a molecule in our DFT code, with a search for lower electronic states (24 atoms): 21 s on 16 vCPUs (AMD EPYC).", "HSE06-D3(BJ) single point of a molecule in our DFT code, with a search for lower electronic states (18 atoms): 10 s on one H200.", "ωB97M-V single point of a molecule in our DFT code, with a search for lower electronic states, 2 runs (14 to 18 atoms): 18 to 20 s each on one H200.", "a run of our DFT code that needed more memory (14 atoms): 55 s on 8 vCPUs (AMD EPYC)."]}